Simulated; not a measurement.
{"formula": "Na3VSe4", "space_group": "P-43m", "property": "orbital make-up of the electronic states", "method": {"name": "r²SCAN+rVV10, with Löwdin's projections of the states", "program": "our DFT code", "known_error": "In our tests on 61 crystals, our DFT code and VASP agreed within 0.05 eV on a centre and 1 point on a share nine times in ten, but another choice of orbitals often changes a share by 10 to 60% of itself, and typically moves a centre by 0.1 eV, or by 0.3 for an early metal's d and 0.7 for a metal's p."}, "notes": ["Our DFT code projects the states on free atoms' orbitals, made orthogonal by Löwdin's method, and our own script averages over energy, so counts and shares are approximate.", "A shell's centre is the mean energy of the middle 80% of its filled states, over all its element's atoms, and its marks are the means around their 10% and 90% points. Its count includes its share of the bonds, so a formally empty shell has one too.", "Energies are from the valence-band top, and states are counted down to −17 eV. A shell may have gaps between its marks, so its centre is a mean and needn't be a level. Weight in a distant band can pull a mark far out, and the centre too.", "The shares of the highest filled and the lowest empty state are means over any states that are degenerate with them. Those within 0.3 eV can differ, since a flatter band nearby can outweigh that state.", "The rest of the states lies in shells that aren't named, such as most elements' outer s, or in no orbital, as between the atoms. Most metals' empty p shells aren't projected on, so their neighbours' counts and shares take in part of that weight.", "These states are calculated without spin–orbit coupling, which would split Se 4p.", "The remaining notes are on the crystal's structure and ground state.", "The gap in r²SCAN+rVV10 is typically 20 to 30% too narrow, by our tests."], "values": {"filled_shells": {"V 3d": {"electrons_per_atom": 3.7, "centre_eV": -1.75, "lower_mark_eV": null, "upper_mark_eV": -1.6}, "Se 4p": {"electrons_per_atom": 4.8, "centre_eV": -1.26, "lower_mark_eV": -2.1, "upper_mark_eV": -0.1}}, "shares_within_0.3_eV_of_the_valence_band_top_percent": {"Se 4p": 99, "the rest": 1}, "shares_within_0.3_eV_of_the_conduction_band_bottom_percent": {"V 3d": 70, "Se 4p": 24, "the rest": 6}, "shares_of_the_highest_filled_state_percent": {"Se 4p": 99, "the rest": 1}, "shares_of_the_lowest_empty_state_percent": {"V 3d": 73, "Se 4p": 18, "the rest": 9}}, "structure": {"cell": {"a": 6.999}, "sites": [["Na", "3c", 0, 0.5, 0.5], ["V", "1b", 0.5, 0.5, 0.5], ["Se", "4e", 0.3112, 0.3112, 0.3112]], "relaxed_in": "r²SCAN+rVV10", "starting_structure": "a calculated one from the Open Quantum Materials Database"}, "ground_state": {"method": "r²SCAN+rVV10", "program": "our DFT code", "energy_above_hull_meV_per_atom": 101, "magnetic_order": "none"}, "notes_on_the_results": {"notes": ["Part of V 3d lies far down, among the s bands, which pull its lower mark down to −3.6 eV, so that isn't given as a value.", "The remaining notes are on the crystal's structure and ground state.", "The crystal lies 101 meV per atom above another structure of this formula, one from our own calculations in space group P-42_1c."]}, "run_times": {"this_property": ["Our DFT code, r²SCAN+rVV10 single point with density of states (8 atoms, 4×4×4 k-mesh, 8×8×8 k-mesh for the density of states): 16 s on 16 vCPUs (Intel Xeon)."]}}